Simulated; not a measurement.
{"formula": "DyIr3B2", "space_group": "P6/mmm", "property": "Bader charges", "method": {"name": "r²SCAN, with Bader's analysis of the density", "program": "our DFT code", "known_error": "In our tests on ten compounds of lanthanides with 4f in the core, our DFT code's charge on the lanthanide was 0.03 to 0.08 e higher than VASP's, and no other element's differed by more."}, "notes": ["A Bader charge is not an oxidation state: in a salt it's usually smaller, and in an alloy it also counts how the atoms share the space.", "Our own script averages the atoms' charges, and gives any maximum of the density on a bond between two like atoms of a non-metal or metalloid to those atoms.", "Electrons between the atoms, as in an electride, count as an atom's unless the density has a maximum there.", "The values leave out spin–orbit coupling.", "The remaining notes are on the crystal's structure and ground state.", "Dy is calculated as trivalent, with its 4f electrons held in the core, so their moment and levels are left out. Its PAW file is pslibrary's, regenerated with an added f projector that was set by agreement with VASP.", "The ground state's values with spin–orbit coupling are our DFT code's without it, plus the changes that VASP finds in r²SCAN, since our DFT code can't add it with our PAW files that hold 4f electrons in the core."], "values": {"mean_charges_e": {"Dy": 1.72, "Ir": -0.6, "B": 0.05}, "mean_basin_volumes_Å3": {"Dy": 14.5, "Ir": 17.2, "B": 6.9}}, "structure": {"cell": {"a": 5.44, "c": 3.119}, "sites": [["Dy", "1a", 0, 0, 0], ["Ir", "3g", 0.5, 0, 0.5], ["B", "2c", "1/3", "2/3", 0]], "relaxed_in": "r²SCAN", "starting_structure": "a calculated one from the Materials Project"}, "ground_state": {"method": "r²SCAN", "program": "our DFT code", "energy_above_hull_meV_per_atom": 5, "magnetic_order_without_4f_moments": "none"}, "run_times": {"this_property": ["Our DFT code, r²SCAN single point with Bader charges (6 atoms, 1,296 k-points): 29 s on 4 vCPUs (AMD EPYC)."]}}